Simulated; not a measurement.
{"material": "amorphous Sn₇₉Si₂₁ oxide", "nominal_atomic_percent": {"O": 66.67, "Si": 7.0, "Sn": 26.33}, "how_its_cells_were_made": "The learned potential PET-MAD-S 1.6 cooled 6 melts of about 100 atoms (starting temperature 3300 to 3800 K) at 73 to 83 K/ps, with its pressure corrected to DFT's, to 45% of their starting temperature, and then to 300 K in a few ps. VASP, in r²SCAN+rVV10 without spin, then relaxed each glass's atoms and volume at 0 K. Springs kept the hot anions from pairing. So fast a quench leaves more disorder than a real glass has, and the composition may really crystallise or unmix.", "cells": 6, "density": {"method": "The volume that VASP's r²SCAN+rVV10 gave after the learned potential's quench.", "known_error": "It was 4% from the measured density (root mean square) in 45 oxide glasses and dense films.", "g_per_cm3": 5.69}, "thermal_conductivity": {"method": "Calculated by the harmonic theory of Allen and Feldman, in r²SCAN+rVV10 without spin, by our plane-wave PAW DFT code. That relaxed each cell's atoms again at its volume, to 0.003 eV/Å, and found its force constants by perturbation theory, at 500 eV and Γ. They were interpolated to 4×4×4 wavevectors, with the long-ranged forces of the Born charges. A mode's diffusivity sums its couplings to the others by the heat flux, and we gave that sum's delta function a Gaussian's standard deviation of 1.2 meV, which is four spacings of the lower half of the modes. The modes have Bose–Einstein statistics, and the structure is frozen at every temperature. Anharmonicity, the long free paths of sound waves, any electrons' heat and a film's interfaces are left out.", "known_error": "It usually reads low, and it failed its check on films. For about 55 bulk oxide glasses at room temperature, it gave a median 0.8 of the measured value, and 0.65 to 1.1 for eight in ten. About a quarter of those were measured as diffusivities, which we multiplied by our own heat capacities. For 19 oxide and nitride films the median was 0.8 too, but that range was 0.5 to 1.6, and it predicted the changes between one laboratory's films no better than assuming none. In–Zn and In–Ga–Zn oxides read 0.45 to 0.75, and no oxide of Hf or Zr could be checked. Other temperatures are nearly unchecked, and the cold values can be much lower still, as Si₃N₄'s was at 100 K.", "numerical_tests": "In tests on three to fourteen oxide cells each, other k-points, a higher cutoff or HSE06 moved the value at 300 K by under 2%. Twice the atoms moved Al₂O₃'s by 2%, and SiO₂'s by −1 ± 8%. VASP's force constants, with our own sum, agreed within 3% in two cells.", "cautions": ["Some of these results are doubtful; see the notes after them."], "at_300_k_w_per_m_k": 0.676, "its_standard_error_over_the_cells": 0.02, "by_cell_at_300_k_w_per_m_k": {"1": 0.729, "2": 0.605, "3": 0.73, "4": 0.71, "5": 0.66, "6": 0.62}, "thermal_diffusivity_at_300_k_mm2_per_s": 0.291, "by_temperature_w_per_m_k": {"100 K": 0.376, "150 K": 0.497, "200 K": 0.578, "250 K": 0.635, "300 K": 0.676, "400 K": 0.726, "500 K": 0.754, "600 K": 0.771}, "notes_on_the_results": {"cautions": ["In cell 5, some interpolated modes away from Γ are imaginary, and are left out."]}}, "minimum_thermal_conductivity": {"method": "Cahill and Pohl's formula, for comparison, with the speeds of sound from Voigt's averages of VASP's r²SCAN+rVV10 elastic constants. For those a learned potential proposed how the ions follow a strain.", "known_error": "For about 75 oxides and nitrides, the value at 300 K was a median 1.0 times the measured one, and 0.7 to 1.6 for eight in ten. Such cells' Young's moduli average about a fifth under the measured ones, so the speeds are probably a tenth low.", "longitudinal_and_transverse_speeds_km_per_s": [5.17, 2.71], "at_300_k_w_per_m_k": 0.96, "at_high_temperature_w_per_m_k": 1.1}, "thermodynamics": {"method": "Our harmonic sums over the same r²SCAN+rVV10 modes of our DFT code, at constant volume.", "known_error": "They weren't checked against measurements. They leave out anharmonicity, expansion, the glass transition and the configurational entropy.", "heat_capacity_j_per_g_k": {"100 K": 0.165, "150 K": 0.249, "200 K": 0.316, "250 K": 0.368, "300 K": 0.408, "400 K": 0.461, "500 K": 0.493, "600 K": 0.513}, "vibrational_entropy_at_300_k_j_per_k_and_mole_of_atoms": 18.4, "zero_point_energy_mev_per_atom": 76.2}, "vibrations": {"method": "Our sums over the same harmonic r²SCAN+rVV10 modes and Allen–Feldman diffusivities of our DFT code, with the cells pooled. A participation ratio is 1 where all atoms share a mode's energy equally.", "known_error": "They weren't checked against measurements. In four cells of various glasses, VASP's wavenumbers agreed within about 5 cm⁻¹ (root mean square). So small a cell describes the lowest band poorly, and overstates a localised mode's participation ratio.", "columns": ["per cent of the modes", "their mean diffusivity in mm²/s", "per cent of the conductivity at 300 K", "their mean participation ratio at Γ", "per cent of the infrared intensity at Γ, by the Born charges of every cell"], "by_wavenumber_per_cm": {"0 to 100": [7.8, 0.601, 22.3, 0.25, 0.9], "100 to 200": [17.8, 0.392, 32.0, 0.33, 5.1], "200 to 300": [16.5, 0.278, 19.6, 0.38, 11.0], "300 to 400": [11.9, 0.186, 8.6, 0.3, 12.4], "400 to 500": [11.8, 0.175, 6.8, 0.26, 14.8], "500 to 600": [11.0, 0.198, 6.1, 0.24, 15.4], "600 to 700": [8.5, 0.156, 3.0, 0.16, 10.7], "700 to 800": [5.3, 0.094, 0.9, 0.09, 7.0], "800 to 900": [4.0, 0.075, 0.4, 0.07, 8.0], "900 to 1000": [2.8, 0.063, 0.2, 0.05, 5.9], "1000 to 1100": [2.2, 0.075, 0.1, 0.04, 7.5], "1100 to 1200": [0.3, 0.044, 0.0, 0.02, 1.2]}}, "dielectric_response": {"method": "Perturbation theory in r²SCAN+rVV10 by our DFT code, on a shifted 2×2×2 mesh, with the ions' part from the harmonic modes at Γ. One soft mode can dominate that part in a cell, so these are medians over every cell.", "known_error": "These weren't themselves checked against measurements. In 356 oxide cells both constants were a median 2% above those of a method in VASP, whose static constant erred by about 25% against measured oxides. That one was 1.6 to 1.8 times too high for five of nine films with much La or Zr, and only 0.4 to 0.6 of the four highest measured constants, those of Nb₂O₅, SrTa₂O₆, LaLuO₃ and a bismuth borate.", "electronic_dielectric_constant": 3.86, "static_dielectric_constant": 12.9, "mean_born_charges_e": {"O": -1.98, "Si": 3.43, "Sn": 4.11}}, "run_times": ["r²SCAN+rVV10 relaxation, perturbation theory with a field and Allen–Feldman sums in our DFT code, 6 runs (99 to 102 atoms): 575 to 756 s each on 16 vCPUs (AMD EPYC, Intel Xeon)."]}